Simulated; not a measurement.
{"formula": "Mg(BF4)2", "space_group": "C2/c", "property": "refractive index and optical absorption", "method": {"name": "r²SCAN+rVV10 by independent particles, moved to HSE06's gap, without excitons, local fields, phonons or spin–orbit coupling", "program": "dft", "known_error": "In our tests on 54 crystals with direct gaps over 1.2 eV, it missed the refractive index measured below the gap by 3% on average, while Abbe numbers were about a quarter too high, and absorption near the edge was often only half the measured."}, "notes": ["Local fields would lower the index and the absorption most for light polarised perpendicular to its chains.", "The onsets rest on HSE06's gap, which is too narrow in such halides, and leave out excitons, which lower a real edge and so take back part of that error. In our tests on five, that gap lay from 1.5 eV under the measured edge of absorption to 0.3 above it.", "The remaining notes are on the crystal's structure and ground state.", "The gap of a halide in r²SCAN+rVV10 is typically 25 to 35% too narrow, by our tests."], "caution": "The crystal's structure or ground state is in some doubt; see the notes after the results.", "values": {"refractive_index_at_long_wavelengths": 1.33, "electronic_permittivity": 1.77, "refractive_index_at_589_nm": 1.33, "refractive_index_at_589_nm_by_polarisation": {"nearly perpendicular to the bc plane": 1.33, "at 5° from c": 1.34, "along b": 1.34}, "birefringence_at_long_wavelengths": 0.01, "birefringence_at_589_nm": 0.01, "abbe_number": 160, "onset_of_direct_absorption_at_1_per_μm_eV": 10.91, "onset_above_band_gap_eV": 0.27, "onset_of_direct_absorption_at_10_per_μm_eV": 11.81, "direct_absorption_at_589_nm_per_μm": 0, "efficiency_of_an_ideal_solar_cell_0.5_μm_thick_by_direct_absorption_percent": 0.0}, "structure": {"cell": {"a": 12, "b": 6.31, "c": 8.956, "beta": 130.81}, "sites": [["Mg", "4e", 0, -0.006, 0.25], ["B", "8f", 0.0912, 0.2531, 0.5366], ["F", "8f", 0.0532, 0.2314, 0.1507], ["F", "8f", 0.0832, 0.2154, 0.6865], ["F", "8f", 0.1657, 0.0783, 0.533], ["F", "8f", 0.1531, 0.4409, 0.5605]], "relaxed_in": "r²SCAN+rVV10", "starting_structure": "a calculated one from the Alexandria database"}, "ground_state": {"method": "r²SCAN+rVV10", "program": "dft", "energy_above_hull_meV_per_atom": 65, "magnetic_order": "none"}, "notes_on_the_results": {"notes": ["Every transition is moved up by 1.53 eV, which makes the least direct gap 10.64 eV, as in HSE06. That is also its band gap.", "The transition across r²SCAN+rVV10's least direct gap, at Γ, is forbidden or nearly so: its Kane energy 2|p|²/m is under 0.01 eV. The first transition at that point whose mean Kane energy is 1 eV or more lies 0.90 eV higher.", "Some polarisation reaches 1 per μm at 10.74 eV, and at 11.03 eV all of them do, a spread of 0.29 eV. The first polarisation lies perpendicular to the bc plane and the last along b, 90° apart.", "The remaining notes are on the crystal's structure and ground state.", "The crystal's relaxation moved far from the starting structure.", "The crystal lies 65 meV per atom above another structure of this formula, one built by analogy with a form of BaB₂F₈, in space group P-3m1."]}, "run_times": {"this_property": ["HSE06 single point with band energies (22 atoms, 3×3×3 k-mesh, bands at 6 k-points): 16 s on 16 vCPUs (AMD EPYC).", "r²SCAN+rVV10 single point with independent-particle optics (22 atoms, 60 k-points, 30-point k-mesh for the optics, 147 bands, k·p interpolation between the k-points): 80 s on 4 vCPUs (AMD EPYC).", "r²SCAN+rVV10 single point with independent-particle optics (22 atoms, 60 k-points, 1 k-point for the optics, 52 empty bands): 34 s on 4 vCPUs (Intel Xeon).", "Together these used 12 vCPU-minutes."]}}